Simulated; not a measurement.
{"material": "amorphous Ge₂₇S₃₀Se₂₈Te₁₅", "family": "selector and phase-change alloys", "design": {"base": "Ge", "second": "Se", "second_percent": 28, "third": "Te", "third_percent": 15, "fourth": "S", "fourth_percent": 30}, "nominal_atomic_percent": {"Ge": 27.0, "S": 30.0, "Se": 28.0, "Te": 15.0}, "method": "One cell of this glass, which learned potentials quenched from the melt and DFT then relaxed. One cell's values scatter about the glass's. The melts were cooled under a load, which was chosen to bring six trial glasses near their measured densities. So fast a quench leaves more disorder than a real glass has, and the composition may really crystallise or unmix. VASP then calculated the cells in r²SCAN+rVV10 at one k-point, without spin. A cell counts as relaxed if no force is over 0.15 eV/Å. A learned potential proposes how the ions follow a strain or a field, and directions in which it slides are pinned. That can leave one cell's modulus a fifth too high. The moduli are Voigt's averages, an upper bound. Neighbours are counted within 0.4 Å of the sum of their covalent radii but not across four-membered rings, and their means are over the atoms. The mean bond length averages each kind of bond's median. The formation energy is from the elements' crystals and molecules, whose runs had their own cutoff and k-meshes, with no correction. The electrons' responses are plain r²SCAN's. The spectrum is of independent electrons on a finer mesh, with the empty bands raised by HSE06's shift. Tauc's line is fitted where α is 100,000 to 400,000 per cm. The index is at 1550 nm, from that spectrum alone. The index leaves out the defects' absorption, below the Tauc gap or under 0.25 eV in r²SCAN. A nearly gapless cell's index can be a fifth from the others'.", "check_against_measurements": {"summary": "Against measurements on chalcogenide films and glasses, this method's mean error, and its root-mean-square error in a change, were: density 3% low and 4% (32 cases, and 1 with no value); Young's modulus 14% low and 20% (32 cases); index 7% high and 11% (18 cases); dielectric constant κ 4% high and 24% (8 cases, and 2 with no value); Tauc gap 22% low and 29% (27 cases). Over amorphous materials of all sorts, they were 1% high and 2% for 50 bond lengths, and 1% high and 13% for 53 coordination numbers. Between like materials the Tauc gap did no better than predicting no change. There were too few cases to judge dielectric constant κ. No formation energy or thermal conductivity was compared.", "properties": {"density": {"bar": "met", "least_change_taken_as_resolved": "10%"}, "Young's modulus": {"bar": "missed, with an error in a change of 20%, against a bar of 13% and 44% for predicting no change", "least_change_taken_as_resolved": "22%"}, "refractive index": {"bar": "missed, with an error in a change of 11%, against a bar of 3.5% and 22% for predicting no change", "least_change_taken_as_resolved": "13%"}, "mean bond length": {"bar": "missed, with an error in a change of 2.7% among films, against a bar of 2% and 22% for predicting no change", "least_change_taken_as_resolved": "4%"}, "mean coordination number": {"bar": "missed, with an error in a change of 13% (15% among films), against a bar of 10% and 69% for predicting no change", "least_change_taken_as_resolved": "17%"}}, "failed": {"Tauc gap, between like materials": "an error in a change of 29%, against a bar of 9% and 24% for predicting no change"}}, "atoms_in_the_cell": {"Ge": 27, "S": 30, "Se": 28, "Te": 15}, "density_g_per_cm3": 3.84, "youngs_modulus_gpa": 17.301, "mean_coordination": 2.54, "mean_bond_length_angstrom": 2.365, "formation_energy_ev_per_atom": -0.169, "bulk_modulus_gpa": 11.564, "shear_modulus_gpa": 6.917, "failures": [], "structure_from_the_learned_potential": {"cubic_cell_side_angstrom": 14.492, "positions_angstrom": {"Ge": [[10.737, 10.333, 8.235], [14.48, 1.254, 5.423], [10.284, 7.797, 1.758], [13.322, 13.341, 10.926], [8.128, 8.134, 8.934], [8.158, 12.01, 0.486], [0.043, 7.349, 11.656], [10.863, 6.293, 4.305], [1.813, 2.781, 6.991], [7.773, 9.162, 14.315], [0.822, 10.661, 11.884], [11.255, 7.196, 8.991], [12.129, 10.655, 2.936], [5.604, 12.513, 5.431], [4.987, 3.818, 3.04], [10.413, 13.344, 8.785], [13.202, 4.482, 6.553], [12.721, 4.089, 10.434], [7.723, 4.822, 4.941], [0.891, 3.967, 12.585], [2.994, 12.091, 4.009], [5.047, 10.403, 8.055], [7.123, 1.473, 4.359], [14.243, 13.676, 13.628], [4.538, 3.498, 13.822], [6.767, 0.415, 13.276], [0.089, 13.401, 2.567]], "S": [[12.143, 0.067, 9.506], [0.277, 1.279, 7.629], [8.496, 10.897, 13.074], [0.404, 3.751, 10.395], [12.409, 12.636, 12.846], [6.974, 3.004, 5.989], [0.139, 0.432, 11.825], [13.806, 11.499, 1.69], [6.654, 10.954, 6.634], [11.522, 5.991, 2.174], [9.264, 8.969, 7.208], [2.301, 13.564, 2.474], [8.981, 7.31, 14.482], [11.415, 9.573, 1.092], [1.995, 2.028, 4.872], [5.811, 8.507, 13.504], [8.676, 0.263, 8.573], [12.502, 9.174, 8.759], [4.913, 5.517, 12.992], [8.857, 1.642, 2.935], [0.884, 4.834, 7.029], [9.904, 4.514, 5.213], [6.904, 6.539, 6.128], [13.778, 9.222, 12.65], [10.094, 12.983, 0.994], [4.301, 12.182, 9.204], [5.116, 11.738, 3.406], [0.128, 11.762, 10.042], [5.253, 1.594, 3.174], [7.639, 10.252, 1.78]], "Se": [[3.438, 13.101, 6.146], [9.273, 8.015, 3.878], [8.988, 0.095, 12.454], [4.018, 4.845, 4.977], [3.736, 2.729, 8.319], [11.039, 12.209, 6.787], [6.12, 9.146, 9.781], [3.408, 4.101, 1.346], [12.52, 9.726, 4.953], [1.2, 7.856, 9.669], [9.484, 7.892, 10.76], [12.893, 2.915, 4.743], [11.755, 3.684, 8.314], [3.567, 8.818, 7.071], [12.742, 6.684, 5.717], [12.372, 6.353, 11.263], [9.915, 11.488, 10.142], [7.432, 13.986, 5.601], [4.423, 7.941, 2.6], [13.761, 13.573, 4.802], [7.654, 5.921, 8.121], [5.195, 0.021, 11.559], [1.532, 6.199, 13.124], [6.374, 13.539, 0.677], [7.044, 4.983, 2.684], [1.576, 12.084, 13.659], [13.959, 0.591, 1.019], [6.773, 2.673, 13.952]], "Te": [[1.282, 10.132, 4.153], [11.516, 2.679, 12.261], [10.064, 12.442, 3.346], [8.8, 1.706, 10.481], [6.02, 12.076, 10.955], [2.859, 9.187, 11.268], [2.772, 2.103, 12.587], [3.619, 5.208, 9.175], [5.831, 5.2, 10.753], [2.617, 6.687, 3.945], [4.531, 10.556, 13.634], [13.256, 3.786, 14.074], [10.732, 0.632, 4.064], [2.798, 9.396, 1.244], [1.243, 9.837, 6.876]]}}, "structure_relaxed_by_dft": {"cubic_cell_side_angstrom": 14.499, "positions_angstrom": {"Ge": [[10.798, 10.298, 8.214], [14.445, 1.29, 5.401], [10.287, 7.788, 1.753], [13.342, 13.296, 10.898], [8.179, 8.134, 8.913], [8.093, 11.974, 0.461], [0.073, 7.333, 11.678], [10.856, 6.293, 4.327], [1.792, 2.788, 6.996], [7.768, 9.092, 14.322], [0.856, 10.654, 11.925], [11.299, 7.157, 8.972], [12.084, 10.636, 2.928], [5.617, 12.577, 5.432], [4.961, 3.83, 3.026], [10.425, 13.311, 8.772], [13.193, 4.477, 6.576], [12.716, 4.052, 10.468], [7.709, 4.847, 4.892], [0.914, 3.918, 12.593], [2.959, 12.211, 4.061], [5.1, 10.407, 8.034], [7.084, 1.492, 4.313], [14.243, 13.655, 13.614], [4.565, 3.469, 13.817], [6.756, 0.371, 13.247], [0.032, 13.42, 2.548]], "S": [[12.16, 0.033, 9.492], [0.221, 1.298, 7.611], [8.484, 10.832, 13.073], [0.401, 3.72, 10.403], [12.435, 12.567, 12.817], [6.922, 3.036, 5.939], [0.135, 0.404, 11.809], [13.772, 11.492, 1.694], [6.695, 10.994, 6.591], [11.596, 6.036, 2.209], [9.293, 8.978, 7.172], [2.234, 13.666, 2.502], [9.001, 7.248, 14.488], [11.332, 9.617, 1.063], [1.957, 2.058, 4.852], [5.817, 8.41, 13.494], [8.646, 0.194, 8.633], [12.572, 9.136, 8.734], [4.949, 5.471, 12.933], [8.852, 1.676, 2.914], [0.864, 4.852, 7.047], [9.89, 4.494, 5.203], [6.955, 6.593, 6.09], [13.802, 9.208, 12.672], [10.022, 13.005, 0.963], [4.334, 12.17, 9.187], [5.082, 11.868, 3.392], [0.181, 11.731, 10.044], [5.222, 1.586, 3.103], [7.591, 10.211, 1.766]], "Se": [[3.48, 13.208, 6.199], [9.209, 7.955, 3.847], [9.004, 0.049, 12.493], [4.03, 4.879, 4.963], [3.712, 2.685, 8.31], [11.068, 12.182, 6.765], [6.19, 9.158, 9.772], [3.428, 4.206, 1.295], [12.371, 9.667, 4.928], [1.267, 7.857, 9.718], [9.533, 7.878, 10.749], [12.861, 2.958, 4.722], [11.747, 3.651, 8.335], [3.584, 8.797, 7.163], [12.755, 6.681, 5.728], [12.393, 6.342, 11.268], [9.991, 11.438, 10.137], [7.452, 14.045, 5.588], [4.49, 8.34, 3.077], [13.682, 13.634, 4.769], [7.669, 5.931, 8.084], [5.244, 0.026, 11.471], [1.518, 6.161, 13.175], [6.31, 13.51, 0.646], [7.031, 4.988, 2.641], [1.583, 12.09, 13.708], [13.882, 0.577, 0.975], [6.776, 2.615, 13.966]], "Te": [[1.238, 10.302, 4.294], [11.536, 2.646, 12.321], [10.039, 12.47, 3.3], [8.881, 1.648, 10.517], [6.067, 12.062, 10.927], [2.909, 9.168, 11.341], [2.803, 2.051, 12.596], [3.571, 5.162, 9.205], [5.835, 5.213, 10.694], [2.656, 6.725, 3.918], [4.589, 10.459, 13.729], [13.245, 3.913, 14.055], [10.719, 0.673, 4.031], [2.933, 9.518, 1.431], [1.332, 9.929, 7.0]]}}, "run_times": ["melt and quench on a learned NEP in LAMMPS, and an anneal on PET-MAD-S 1.6, 6 runs (100 atoms): 713 to 1,159 s each on 4 vCPUs (AMD EPYC, Intel Xeon).", "r²SCAN+rVV10 relaxation in VASP, 6 runs (100 atoms): 582 to 1,425 s each on 16 vCPUs (AMD EPYC, Intel Xeon).", "r²SCAN response to a field in VASP, 4 runs (100 atoms): 1,890 to 3,670 s each on 16 vCPUs (AMD EPYC, Intel Xeon).", "r²SCAN+rVV10 force constants in VASP, 4 runs (100 atoms): 702 to 791 s each on 16 vCPUs (AMD EPYC, Intel Xeon).", "r²SCAN+rVV10 elastic constants in VASP, 6 runs (100 atoms): 778 to 1,874 s each on 16 vCPUs (AMD EPYC, Intel Xeon).", "HSE06 levels in VASP, 4 runs (100 atoms): 182 to 239 s each on 16 vCPUs (AMD EPYC).", "r²SCAN optical spectrum in VASP, 4 runs (100 atoms): 475 to 1,326 s each on 16 vCPUs (AMD EPYC, Intel Xeon)."]}